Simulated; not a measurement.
{"formula": "IrPt2Zn4", "space_group": "Cmmm", "property": "optical response and colour of a metal", "method": {"name": "r²SCAN", "program": "dft", "known_error": "In our tests on 21 metals, its reflectance near 633 nm missed the measured one by 4 percentage points in the median, but by 19 to 28 in copper, TiN and AuAl₂, and in an earlier test by 38 in VN."}, "notes": ["The spectrum is that of independent particles, without local fields or spin–orbit coupling. The free electrons' damping isn't calculated, but taken as 0.1 eV. The transitions between bands are smeared by 0.1 eV, and their lifetimes, which would smooth peaks and dips, are left out.", "A reflectance is a flat surface's at normal incidence, and the colour is that of its mirror reflection in daylight. They and ε are means over polarisations. The film is free-standing and has that mean ε, and the sunlight is AM1.5G. The sphere is far smaller than the wavelength, and a value for a range is a mean over photon energy.", "The lowest plasmon is taken as the first energy at which ε₁ rises through zero with an ε₂ under 2, or under 5 if that zero is sharp. The strongest peak of energy loss can lie far higher. Over 8 eV ε₁ often grazes zero, so the plasmon can be many eV wide, and another zero could have counted. Its energy hasn't been tested against measurement."], "structure": {"cell": {"a": 5.81, "b": 8.547, "c": 4.286}, "sites": [["Ir", "2a", 0, 0, 0], ["Pt", "4j", 0, 0.2366, 0.5], ["Zn", "4e", 0.25, 0.25, 0], ["Zn", "4h", 0.2755, 0, 0.5]], "relaxed_in": "r²SCAN", "starting_structure": "a calculated one from the Alexandria database"}, "values": {"unscreened_plasma_energy_of_free_electrons_eV": 4.68, "least_unscreened_plasma_energy_over_polarisations_eV": 3.58, "polarisation_of_plasmon_and_onset": "along c", "lowest_plasmon_eV": 13.7, "interband_onset_eV": null, "reflectance_percent": {"450 nm": 55, "550 nm": 64, "633 nm": 65, "650 nm": 64}, "permittivity_at_633_nm": {"ε1": -10, "ε2": 22}, "interband_ε2": {"0.5 eV": 67, "0.75 eV": 42, "1 eV": 41, "1.25 eV": 37, "1.5 eV": 26, "2 eV": 20, "3 eV": 8.3, "5 eV": 6.8}, "plasmonic_quality_−ε1/ε2_at_633_nm": 0.46, "colour_CIELAB": {"L*": 84, "a*": 0, "b*": 7, "C*": 7}, "sunlight_absorbed_by_an_opaque_piece_percent": 35, "daylight_through_a_10_nm_film_percent": 27, "width_of_hyperbolic_range_eV": 0.0, "absorption_of_a_small_sphere_in_water_um2_per_um3": {"400 to 700 nm": 22, "700 to 1350 nm": 4.4}, "mean_interband_ε2_from_800_to_2500_nm": 40}, "ground_state": {"method": "r²SCAN", "program": "dft", "energy_above_hull_meV_per_atom": 89, "magnetic_order": "none"}, "notes_on_the_results": {"notes": ["The free electrons' plasma energy is 4.68 eV (3.6 along a, 5.1 along b and 5.2 along c). The plasmon is given for light polarised along c, where the crystal conducts best. That polarisation's ε₁ first rises through zero at 3.84 eV, but with an ε₂ of 5.5 that is too damped to count as a plasmon. The lowest zero that is sharp, or has little loss, is the plasmon at 13.70 eV.", "Up to 8 eV, the mean ε₂ of the transitions between bands has a local peak of 9.9 at 4.5 eV. For light polarised along c, the ε₂ of the transitions between bands is already over 1 at 0.3 eV, the lowest energy that is looked at, so no onset is given. A clear window, in which it stays under 1 just above the plasmon, is looked for only where the plasmon lies under 5 eV.", "At 633 nm, depending on the polarisation, it reflects 64% along a, 67% along b and 65% along c, a contrast of 3 points.", "Between 0.5 and 5 eV, a small sphere of it in water absorbs with its most prominent peak at 3.60 eV, where its cross-section for each volume is 52 μm² per μm³ and ε is −1.7 + 6.3i for the polarisation that absorbs most. By 5 eV that cross-section has risen further, to 64. The sphere's plasmon needs ε₁ near −3.5 and a small ε₂.", "From 4.54 eV to 6.66 eV, ε₁ is negative for one polarisation and positive for another, and that is the widest of several such stretches. But to count as hyperbolic it has to be larger in size than ε₂ in both, and no such range is 0.05 eV wide. Within that stretch it comes nearest at 5.59 eV, where ε is −1.6 + 5.9i along a, 0.02 + 5.5i along b and 1.4 + 5.1i along c."]}, "run_times": {"this_property": ["r²SCAN single point with independent-particle optics (7 atoms, 576 k-points, 288-point k-mesh for the optics, 100 bands, k·p interpolation between the k-points): 2.1 min on 4 vCPUs (Intel Xeon)."]}}